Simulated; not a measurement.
{"material": "amorphous Al₆₁Si₂₅Ti₁₄ oxide", "nominal_atomic_percent": {"Al": 22.63, "O": 62.89, "Si": 9.28, "Ti": 5.19}, "how_its_cells_were_made": "The learned potential PET-MAD-S 1.6 cooled 6 melts of about 97 atoms (starting temperature 3300 to 4200 K) at 72 to 92 K/ps, with its pressure corrected to DFT's, to 45% of their starting temperature, and then to 300 K in a few ps. VASP, in r²SCAN+rVV10 without spin, then relaxed each glass's atoms and volume at 0 K. Springs kept the hot anions from pairing. So fast a quench leaves more disorder than a real glass has, and the composition may really crystallise or unmix.", "cell": "Number 3 of 6. One cell's values scatter about the glass's.", "atoms_in_the_cell": {"Al": 22, "O": 61, "Si": 9, "Ti": 5}, "structure": {"method": "A learned potential's quench, last relaxed in r²SCAN+rVV10 by our DFT code.", "cubic_cell_side_angstrom": 10.434, "positions_angstrom": {"Al": [[2.24, 4.12, 9.67], [2.03, 7.65, 2.78], [5.86, 9.91, 3.85], [7.32, 10.31, 8.43], [3.52, 5.72, 1.67], [7.77, 8.89, 0.73], [1.19, 4.92, 3.3], [1.07, 7.39, 0.25], [5.23, 3.97, 0.34], [3.78, 7.25, 8.68], [7.47, 2.72, 9.22], [9.84, 9.43, 8.49], [9.88, 2.0, 7.25], [4.1, 4.44, 4.48], [0.1, 1.91, 10.03], [6.59, 1.03, 0.98], [0.71, 1.78, 4.5], [8.57, 4.75, 3.4], [8.51, 0.9, 4.68], [8.19, 8.66, 5.77], [1.4, 4.1, 6.43], [1.57, 10.04, 0.32]], "O": [[6.06, 3.79, 9.27], [3.55, 4.52, 0.31], [4.63, 7.72, 10.13], [1.77, 1.13, 9.54], [1.14, 6.01, 6.28], [5.93, 8.19, 3.51], [3.72, 7.42, 2.21], [7.49, 2.22, 5.07], [10.23, 6.19, 10.08], [4.19, 10.05, 2.96], [3.33, 2.95, 8.7], [7.39, 4.43, 6.65], [7.97, 4.9, 0.86], [8.91, 9.42, 1.94], [8.32, 1.41, 1.17], [7.43, 3.53, 3.01], [8.54, 9.59, 7.21], [0.55, 8.96, 9.75], [7.19, 7.26, 5.62], [7.41, 6.15, 3.11], [9.95, 1.18, 5.71], [10.06, 4.6, 2.4], [9.94, 3.74, 6.8], [6.76, 1.16, 9.61], [7.17, 7.32, 0.75], [9.93, 0.88, 8.63], [1.1, 6.6, 3.88], [6.46, 1.0, 2.99], [0.34, 0.79, 1.01], [3.42, 0.53, 7.5], [0.52, 8.24, 7.3], [5.48, 2.75, 6.75], [3.0, 4.78, 3.14], [9.75, 8.38, 4.97], [9.16, 5.26, 4.91], [1.72, 6.15, 1.47], [3.27, 4.16, 6.08], [7.46, 9.95, 4.78], [2.18, 0.91, 4.33], [1.48, 4.7, 8.22], [9.76, 1.14, 3.36], [5.46, 5.36, 1.47], [4.93, 3.02, 3.95], [6.21, 9.75, 1.02], [0.91, 3.46, 0.17], [1.33, 8.67, 1.56], [4.45, 10.04, 5.34], [9.25, 6.12, 7.56], [7.94, 2.09, 7.57], [5.67, 2.58, 1.35], [5.89, 9.96, 7.54], [8.3, 9.34, 9.57], [3.76, 8.37, 7.34], [5.21, 5.78, 4.6], [4.4, 5.69, 8.13], [3.33, 9.94, 0.4], [2.26, 8.74, 4.33], [1.04, 3.54, 4.58], [1.38, 2.24, 7.15], [9.12, 3.16, 9.74], [2.12, 6.95, 9.27]], "Si": [[2.48, 1.6, 8.18], [8.91, 5.0, 6.47], [6.96, 5.99, 1.5], [6.34, 6.87, 4.31], [4.42, 9.78, 7.01], [6.14, 2.61, 3.03], [3.18, 10.1, 4.21], [9.41, 0.5, 1.88], [7.03, 2.87, 6.42]], "Ti": [[0.85, 7.75, 5.42], [4.46, 4.04, 7.59], [4.5, 8.83, 1.08], [0.62, 6.46, 8.02], [9.76, 4.64, 0.46]]}}, "density": {"method": "The volume that VASP's r²SCAN+rVV10 gave after the learned potential's quench.", "known_error": "It was 4% from the measured density (root mean square) in 45 oxide glasses and dense films.", "g_per_cm3": 3.01}, "thermal_conductivity": {"method": "Calculated by the harmonic theory of Allen and Feldman, in r²SCAN+rVV10 without spin, by our plane-wave PAW DFT code. That relaxed the cell's atoms again at its volume, to 0.003 eV/Å, and found its force constants by perturbation theory, at 500 eV and Γ. They were interpolated to 4×4×4 wavevectors, with the long-ranged forces of the Born charges. A mode's diffusivity sums its couplings to the others by the heat flux, and we gave that sum's delta function a Gaussian's standard deviation of 1.5 meV, which is four spacings of the lower half of the modes. The modes have Bose–Einstein statistics, and the structure is frozen at every temperature. Anharmonicity, the long free paths of sound waves, any electrons' heat and a film's interfaces are left out.", "known_error": "It usually reads low, and it failed its check on films. For about 55 bulk oxide glasses at room temperature, it gave a median 0.8 of the measured value, and 0.65 to 1.1 for eight in ten. About a quarter of those were measured as diffusivities, which we multiplied by our own heat capacities. For 19 oxide and nitride films the median was 0.8 too, but that range was 0.5 to 1.6, and it predicted the changes between one laboratory's films no better than assuming none. In–Zn and In–Ga–Zn oxides read 0.45 to 0.75, and no oxide of Hf or Zr could be checked. Other temperatures are nearly unchecked, and the cold values can be much lower still, as Si₃N₄'s was at 100 K.", "at_300_k_w_per_m_k": 1.17, "along_x_y_and_z_at_300_k_w_per_m_k": [1.15, 1.17, 1.19], "by_temperature_w_per_m_k": {"100 K": 0.478, "150 K": 0.731, "200 K": 0.922, "250 K": 1.06, "300 K": 1.17, "400 K": 1.3, "500 K": 1.38, "600 K": 1.43}}, "dielectric_response": {"method": "Perturbation theory in r²SCAN+rVV10 by our DFT code, on a shifted 2×2×2 mesh, with the ions' part from the harmonic modes at Γ. One soft mode can dominate that part in a cell.", "known_error": "These weren't themselves checked against measurements. In 356 oxide cells both constants were a median 2% above those of a method in VASP, whose static constant erred by about 25% against measured oxides. That one was 1.6 to 1.8 times too high for five of nine films with much La or Zr, and only 0.4 to 0.6 of the four highest measured constants, those of Nb₂O₅, SrTa₂O₆, LaLuO₃ and a bismuth borate.", "electronic_dielectric_constant": 2.93, "static_dielectric_constant": 8.82, "mean_born_charges_e": {"Al": 2.88, "O": -1.86, "Si": 3.31, "Ti": 4.06}}, "run_times": ["r²SCAN+rVV10 relaxation, perturbation theory with a field and Allen–Feldman sums in our DFT code (97 atoms): 335 s on 16 vCPUs (AMD EPYC)."]}